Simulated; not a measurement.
{"formula": "Dy3Sc2S7", "space_group": "C2/m", "property": "relaxed structure and formation energy", "method": {"name": "r²SCAN", "program": "our DFT code", "known_error": "On compounds of trivalent lanthanides with 4f in the core in our tests, it missed measured volumes by 1.5% and five formation enthalpies by 0.1 eV per atom on average. Its competing phases and elements may have used one too. Put on one zero, their energies agreed within 0.13 meV per atom in nine of ten, but about one magnetic run in fifty ended in another state."}, "notes": ["A learned potential took the relaxation's first steps, and DFT finished it. No distortion of lower symmetry was looked for, except any that an order of spins or orbitals brings, so the crystal may be unstable against one.", "The hull is built from a list of measured and predicted phases of these elements, in the same method. Most of those were relaxed by a learned potential and then loosely by DFT, which in a few left the potential's cell as it was.", "The states at the Fermi level are averaged over about 0.1 eV.", "A label such as Dy1 counts that element's sites, in the structure's order.", "A real form can lie above another if it is made at high pressure or temperature. DFT can also misrank two forms, as r²SCAN puts rutile above anatase, and hcp Co above bcc.", "Dy is calculated as trivalent, with its 4f electrons held in the core, so their moment and levels are left out. Its PAW file is pslibrary's, regenerated with an added f projector that was set by agreement with VASP.", "Holding 4f in the core leaves false steps in formation energy from one lanthanide to the next. The energy above the hull mostly cancels these steps. A frozen 4f shell overstates the lanthanides' contraction. In our r²SCAN tests against measured cells, insulators' volumes were typically 2% too large with Pr or Nd and 1 to 2% too small with Dy to Tm, against 0.5% too large with Y, La or Lu."], "values": {"formation_energy_eV_per_atom": -2.331, "energy_above_hull_meV_per_atom": 7, "band_gap_eV": 0.0, "states_at_fermi_level_per_eV_per_atom": 0.11, "unenhanced_sommerfeld_coefficient_mJ_per_K2_per_mol_of_atoms": 0.27, "density_g_per_cm3": 5.25, "volume_Å3_per_atom": 21.15, "magnetic_order_without_4f_moments": "none", "dimensions_of_bonding": 3, "is_polar": false, "nearest_neighbours_Å": {"Sc–S": 2.54, "Dy–S": 2.67}, "neighbours": {"Dy1": "6 S (2 at 2.67 and 4 at 2.69 Å) [DyS₆ octahedron, angles 86 to 94°]", "Dy2": "8 S (7 at 2.72 to 3.03 and 1 at 3.63 Å) [1 more S at 4.25 Å]", "Sc": "6 S at 2.54 to 2.66 Å [ScS₆ octahedron, angles 86 to 93°]", "S1": "4 Sc at 2.57 Å and 2 Dy at 3.63 Å", "S2": "1 Sc at 2.54 Å and 3 Dy (1 at 2.67 and 2 at 2.72 Å)", "S3": "3 Sc (1 at 2.62 and 2 at 2.66 Å) and 2 Dy at 2.88 Å", "S4": "5 Dy (2 at 2.69, 2 at 2.80 and 1 at 3.03 Å)"}, "shortest_distances_of_other_pairs_Å": {"Sc–Sc": 3.54, "Dy–Dy": 3.73, "Dy–Sc": 3.95}, "lowest_mixture_of_other_formulas": [{"formula": "Dy2S3", "space_group": "Ia-3", "share_of_atoms": 0.625, "formation_energy_eV_per_atom": -2.412, "structure_is_by_analogy": true}, {"formula": "Sc5S6", "space_group": "C2/m", "share_of_atoms": 0.229, "formation_energy_eV_per_atom": -2.213, "structure_is_from": "Alexandria"}, {"formula": "Sc3S4", "space_group": "C2/m", "share_of_atoms": 0.146, "formation_energy_eV_per_atom": -2.217, "structure_is_by_analogy": true}], "energy_above_that_mixture_meV_per_atom": 7}, "structure": {"cell": {"a": 12.402, "b": 3.732, "c": 11.359, "beta": 105.11}, "sites": [["Dy", "2a", 0, 0, 0], ["Dy", "4i", 0.3034, 0, 0.201], ["Sc", "4i", 0.111, 0, 0.4289], ["S", "2d", 0, 0.5, 0.5], ["S", "4i", 0.033, 0, 0.7766], ["S", "4i", 0.2635, 0, 0.6381], ["S", "4i", 0.3379, 0, 0.9463]], "relaxed_in": "r²SCAN", "before_relaxation": {"source": "a calculated one from the Materials Project", "space_group": "C2/m", "cell": {"a": 12.419, "b": 3.731, "c": 11.36, "beta": 105.17}, "sites": [["Dy", "2a", 0, 0, 0], ["Dy", "4i", 0.3035, 0, 0.2006], ["Sc", "4i", 0.1109, 0, 0.4291], ["S", "2d", 0, 0.5, 0.5], ["S", "4i", 0.0333, 0, 0.777], ["S", "4i", 0.2636, 0, 0.6383], ["S", "4i", 0.338, 0, 0.9462]]}}, "notes_on_the_results": {"notes": ["The formation energy is relative to hcp Dy (taken without spin, though weak 5d moments would lower it by about 20 meV per atom), hcp Sc (ferromagnetic in r²SCAN, unlike the real metal; the moments lower it by about 40 meV per atom) and orthorhombic S₈.", "Another structure of this formula, one built by analogy with a form of Ho₃Sc₂S₇, in space group Cm, lies 7 meV per atom below the crystal. That structure has a formation energy of −2.338 eV per atom and 21.1 Å³ per atom, and is listed with 12 atoms in its primitive cell. On its own mesh of k-points, that structure's gap is zero in r²SCAN.", "The relaxed crystal is itself among the listed phases, one from the Materials Project, and the Materials Project or the COD lists a sample in its space group.", "No lower state came from starting with parallel spins."]}, "run_times": {"relaxation_and_ground_state": ["Our DFT code, r²SCAN single point, 2 runs (12 atoms): 11 s (120 k-points, light settings) and 16 s (48 k-points, spin-polarised) on 4 vCPUs (AMD EPYC).", "Our DFT code, r²SCAN single point, 3 runs (12 atoms): from 8 s (120 k-points, spin-polarised, light settings) to 13 s (432 k-points) on 16 vCPUs (AMD EPYC), summing to 33 s.", "Our DFT code, r²SCAN relaxation (12 atoms, 160 k-points, 5 steps): 13 s on 16 vCPUs (AMD EPYC).", "Our DFT code, r²SCAN single point with band energies (12 atoms, 225 k-points, bands at 262 k-points): 19 s on 16 vCPUs (AMD EPYC).", "Together these used 19 vCPU-minutes."]}}